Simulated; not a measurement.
{"title": "Diffusion of Hf through Mo₂C, by Mo vacancies", "series": ["Guests in Mo₂C, on the Mo site", "Hf in conducting carbides, on a metal's site"], "method": "Plane-wave PAW DFT in our DFT code, in a neutral periodic cell of the ideal crystal, of fixed size, at 0 K, with no zero-point energy or spin–orbit coupling. The learned potential PET-OMat-S 1.0 proposed starting structures, and gives none of the values. r²SCAN relaxed them with quicker settings: a 2×2×2 k-mesh, a smearing of 0.2 eV, coarser grids, larger cores for a host's late metals, and plane waves that fade out around 390 eV. r²SCAN's energies are single points at those structures, on a 6×6×5 mesh (interpolated from a coarser one) with that cutoff at 450 eV and a search for lower electronic and magnetic states, and are extrapolated from a smearing of 0.1 eV to none. PBEsol, RPBE and optB86b-vdW gave single points on the coarse mesh, with spin only where r²SCAN has moments and with those structures stretched to each one's own lattice, and take r²SCAN's correction for the mesh.", "search": "The potential found 52 forms and tried 129 paths between them. r²SCAN then made 28 relaxations, screened the saddles that could matter by single points, and made 26 climbing-image elastic bands, from bent starts. No saddle's vibrations were calculated. The search allows one vacancy, within 5.6 Å of the guest, and at most one host atom on a wrong site, so it leaves out clusters of vacancies. This is diffusion through the perfect lattice, while in a real film grain boundaries are often much faster.", "definitions": "The migration barrier is the highest saddle of the lowest path found on which the guest can travel without end, over the defect's lowest form. The pair has to travel as a whole, so the vacancy must also get round the guest, or leave it and come back. A binding energy is positive where the two attract. The activation energies are the highest saddle over the lone guest on its site, with and without the cost of making the vacancy, and hold at low temperature while few guests are paired. But where a vacancy costs less than the binding energy, most guests on these sites are paired in equilibrium, so the one with equilibrium vacancies counts from the pair, and equals the migration barrier. Clusters aren't allowed for. A guest that prefers another sort of site has to pay that difference too. A removed host atom goes to a reservoir at either of two limits. Each is where the host meets that pure element (body-centred cubic Mo; diamond) or, if that comes first, where the other element's vacancies cost nothing. Each method has its own limits, which are named as in r²SCAN. These are outer bounds, which ignore antisites, the host's other compounds and any that the guest would form. A relaxation volume is by how much the defect would swell the crystal at a fixed shape (which the bulk modulus also assumes), and directions are on the conventional cell's three axes.", "known_errors": "Against measurements, the main method's activation energies with equilibrium vacancies, taken at a pure element's chemical potential or midway between the two and not at these records' narrower limits, were 51% off on average (2.25 eV, and at worst 101% too high, for Mo in MoSi₂) for 10 cases in TiC, ZrC, NbC, NiAl, MoSi₂, TiSi₂, CoSi₂ and TiN, and 9 were too high. That misses our mark for the values. The other functionals erred alike. The cell's size and the search's limits explain a part. The rest, which wasn't tested, is probably that real samples are off stoichiometry, and diffuse by clusters of defects or along boundaries. So diffusion in a real film may be many decades faster. The barrier wasn't checked apart from the other terms. In tests, a final mesh 1.6 times as dense moved 9 barriers by 0.01 eV on average (0.4% of their size, and 0.03 eV at most), and 21 vacancies' formation energies by 0.03 eV on average (1.4% of their size, and 0.13 eV at most). Cells of twice the size moved 14 barriers by 0.09 eV on average (3.0% of their size, and 0.39 eV at most), and 12 vacancies' formation energies by 0.07 eV on average (2.3% of their size, and 0.29 eV at most). VASP in our DFT code's place moved 7 barriers by 0.01 eV on average (0.3% of their size, and 0.02 eV at most), and 4 vacancies' formation energies by 0.01 eV on average (0.3% of their size, and 0.02 eV at most). The search can miss a lower path or form. Of 53 routes that a test searched again, twice as hard and with other potentials, 4 ended with a saddle or a resting form over 0.1 eV lower, and 2 with one that much higher, by up to 23% of the barrier. Binding energies are less sure in proportion. The denser mesh moved 7 of them by 0.03 eV on average (9% of their size, and 0.06 eV at most), and the larger cells moved 10 by 0.04 eV (10%, and 0.14 eV at most).", "host": {"name": "Mo₂C", "structure": "anti-α-PbO₂ type", "space_group": "Pbcn (60)", "r²SCAN lattice constants, Å": [4.725, 6.052, 5.209], "r²SCAN bulk modulus, GPa": 308, "supercell": "144 sites, at least 12.05 Å from their images", "formation energy, eV per atom": {"r²SCAN": -0.17, "PBEsol": -0.2, "RPBE": -0.18, "optB86b-vdW": -0.19}, "r²SCAN mean Bader charges, e": {"Mo": 0.8, "C": -1.61}, "r²SCAN chemical potentials, in eV from the pure elements'": {"Mo-rich": {"Mo": 0.0, "C": -0.51}, "C-rich": {"Mo": -0.25, "C": 0.0}}}, "values": {"migration barrier, eV": {"r²SCAN": 2.6, "PBEsol": 2.77, "RPBE": 2.61, "optB86b-vdW": 2.62}, "vacancy's formation energy, eV": {"against pure Mo": {"r²SCAN": 2.52, "PBEsol": 2.93, "RPBE": 2.46, "optB86b-vdW": 2.77}, "Mo-rich": {"r²SCAN": 2.52, "PBEsol": 2.93, "RPBE": 2.46, "optB86b-vdW": 2.77}, "C-rich": {"r²SCAN": 2.27, "PBEsol": 2.63, "RPBE": 2.19, "optB86b-vdW": 2.49}}, "activation energy with equilibrium vacancies, eV": {"Mo-rich": {"r²SCAN": 5.08, "PBEsol": 5.66, "RPBE": 5.02, "optB86b-vdW": 5.35}, "C-rich": {"r²SCAN": 4.82, "PBEsol": 5.35, "RPBE": 4.75, "optB86b-vdW": 5.07}}, "binding energy of the lowest pair, eV": {"r²SCAN": 0.05, "PBEsol": 0.04, "RPBE": 0.04, "optB86b-vdW": 0.04}, "activation energy at a fixed concentration of vacancies, eV": {"r²SCAN": 2.55, "PBEsol": 2.73, "RPBE": 2.56, "optB86b-vdW": 2.58}, "r²SCAN binding energy of a pair 5.21 Å apart, partly with the quicker settings, eV": 0.0, "the path's highest hop that moves the guest": {"in which": "the guest moves 2.78 Å", "its top over the lowest pair, eV": {"r²SCAN": 1.81, "PBEsol": 1.89, "RPBE": 1.8, "optB86b-vdW": 1.82}}, "directions": "That barrier is for travel within the (0 1 0) plane or any equivalent. A vacancy that goes further than 5.6 Å from the guest wasn't tried, and might open more directions at that barrier.", "migration barrier in all three dimensions (an upper bound), eV": {"r²SCAN": 2.79, "PBEsol": 2.79, "RPBE": 2.79, "optB86b-vdW": 2.64}, "agreement": "r²SCAN, PBEsol, RPBE and optB86b-vdW put the migration barrier from 2.60 to 2.77 eV, a spread of 7% of r²SCAN's value."}, "rates": {"about": "Each is log₁₀ of a rate in s⁻¹, as ν exp(−E/kT) with that functional's energy. ν is 4 THz, the frequency in a sine-shaped well of the limiting hop's r²SCAN height, length and mass. That leaves out the entropy and the number of equivalent hops, which can add two or more decades, and an error of 0.1 eV is 0.75 decades at 400 °C.", "one pair's passages over the highest saddle": {"100 °C": {"r²SCAN": -22.5, "PBEsol": -24.8, "RPBE": -22.6, "optB86b-vdW": -22.8}, "400 °C": {"r²SCAN": -6.9, "PBEsol": -8.2, "RPBE": -6.9, "optB86b-vdW": -7.0}, "800 °C": {"r²SCAN": 0.4, "PBEsol": -0.4, "RPBE": 0.3, "optB86b-vdW": 0.3}}}, "the lowest form, in r²SCAN": {"form": "The guest is on a site of Mo, 0.05 Å from its centre. Empty site: Mo (5.5 Å from the guest).", "guest's nearest atoms' distances, Å": {"C": [2.19, 2.19, 2.2]}, "guest's Bader charge, e": 1.63, "guest's Bader volume, Å³": 12.2, "guest's moment, μB": 0.0, "relaxation volume, Å³": 0.0, "atoms around the guest (x y z from it, Å)": "C -1.29 0.00 1.77; C -1.29 1.52 -0.91; C 1.17 -1.60 -0.95; Mo 2.32 1.51 0.84; Mo 2.36 -1.59 0.78; Mo 2.31 -0.02 -1.86; Mo -2.47 1.49 0.84; Mo -2.45 -1.54 0.84; Mo -0.06 1.48 2.63; Mo -0.07 1.49 -2.64; Mo -0.11 3.05 0.00; Mo -2.49 0.03 -1.79; Mo -0.09 -1.57 -2.63; Mo -0.06 -3.07 -0.02; Mo -0.13 -1.58 2.63"}, "the highest saddle, in r²SCAN": {"on a hop in which": "an atom of Mo moves 2.81 Å", "that atom's nearest atoms' distances, Å": {"C": [2.07, 2.3, 2.36], "Mo": [2.48, 2.56]}, "guest's nearest atoms' distances, Å": {"C": [2.17, 2.19, 2.22]}, "guest's Bader charge, e": 1.67, "guest's Bader volume, Å³": 12.7, "guest's moment, μB": 0.0, "relaxation volume, Å³": 1.7, "atoms around the guest (x y z from it, Å)": "C -1.28 -0.01 1.75; C -1.26 1.53 -0.93; C 1.24 -1.56 -0.99; Mo 2.32 1.52 0.82; Mo 2.33 0.04 -1.84; Mo -2.41 1.55 0.82; Mo -1.24 -2.08 1.74; Mo 2.42 -1.60 0.77; Mo -0.04 1.53 2.61; Mo -0.06 1.54 -2.66; Mo -0.02 -1.52 -2.67; Mo -0.07 3.08 -0.04; Mo -2.49 0.09 -1.85; Mo 0.08 -3.10 -0.20; C 0.98 -2.87 1.70"}, "path": {"about": "Energies here are r²SCAN's with the quicker settings, over form A, which is the lowest with the final ones. These hops can be repeated without end, and each round advances the guest by 2.36 Å along [1 0 0] on average.", "forms": {"A": {"energy, eV": 0.0, "form": "The guest is on a site of Mo, 0.05 Å from its centre. Empty site: Mo (5.5 Å from the guest)."}, "B": {"energy, eV": 0.0, "form": "The guest is on a site of Mo, 0.06 Å from its centre. Empty site: Mo (5.5 Å from the guest)."}, "C": {"energy, eV": 0.07, "form": "The guest is on a site of Mo, 0.05 Å from its centre. Empty site: Mo (4.1 Å from the guest)."}, "D": {"energy, eV": 0.1, "form": "The guest is on a site of Mo, 0.07 Å from its centre. Empty site: Mo (3.0 Å from the guest)."}, "E": {"energy, eV": 0.08, "form": "The guest is on a site of Mo, 0.07 Å from its centre. Empty site: Mo (2.9 Å from the guest)."}, "F": {"energy, eV": 0.05, "form": "The guest is on a site of Mo, 0.11 Å from its centre. Empty site: Mo (2.8 Å from the guest)."}}, "hops": [{"from": "B", "to": "C", "in which": "an atom of Mo moves 2.91 Å", "top, eV": 2.45}, {"from": "C", "to": "D", "in which": "an atom of Mo moves 2.91 Å", "top, eV": 2.53}, {"from": "D", "to": "E", "in which": "an atom of Mo moves 2.81 Å", "top, eV": 2.56}, {"from": "E", "to": "F", "in which": "the guest moves 2.78 Å", "top, eV": 1.78}, {"from": "F", "to": "B", "in which": "an atom of Mo moves 2.8 Å", "top, eV": 2.46}]}, "run_times": ["r²SCAN relaxation of the perfect supercell, in our DFT code (144 atoms): 133 s on 16 vCPUs (AMD EPYC).", "r²SCAN single points at the full cutoff, on the fine mesh with a search for lower electronic states, and on the coarse mesh, in our DFT code, 2 runs (143 to 144 atoms): 696 to 727 s each on 32 vCPUs (AMD EPYC).", "single points in PBEsol, RPBE, optB86b-vdW, in our DFT code, 2 runs (143 to 144 atoms): 348 to 395 s each on 8 vCPUs (AMD EPYC).", "relaxations of a reference crystal or molecule in each functional, in our DFT code, 8 runs (1 to 12 atoms): 5 to 66 s each on 8 vCPUs (AMD EPYC, Intel Xeon).", "a search for forms and paths with the learned potential PET-OMat-S 1.0, which only proposes structures (143 atoms): 1,354 s on 8 vCPUs (AMD EPYC).", "a stretch of the search for the lowest path, which is many r²SCAN relaxations and elastic bands, in our DFT code (143 atoms): 631 s on one H100.", "r²SCAN single points at the full cutoff, on the fine mesh with a search for lower electronic states, and on the coarse mesh, in our DFT code, 11 runs (143 to 144 atoms): 41 to 63 s each on one H100.", "single points in PBEsol, RPBE, optB86b-vdW, in our DFT code, 2 runs (143 to 144 atoms): 12 to 75 s each on one H100.", "a search for single sites' forms with the learned potential PET-OMat-S 1.0, which only proposes structures, 2 runs (143 to 144 atoms): 91 to 343 s each on 4 vCPUs (AMD EPYC, Intel Xeon).", "r²SCAN relaxations of one site, in our DFT code, 2 runs (143 to 144 atoms): 285 to 1,645 s each on 8 vCPUs (AMD EPYC, Intel Xeon 6975P-C)."]}